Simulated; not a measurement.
{"formula": "Tl3InNp2S6", "space_group": "C2/m", "property": "plasma frequency and Fermi velocity", "method": {"name": "r²SCAN+rVV10", "program": "The DFT code and BoltzTraP2 26.3.1", "known_error": "In our tests on 28 metals, its plasma frequencies missed the measured ones by 13% in the median and were mostly too high, most of all in the magnets Fe and FeSn, at 1.7 and 2.6 times the measured."}, "notes": ["BoltzTraP2 interpolated the bands from 4172 irreducible k-points. The sums over the Fermi surface are at 300 K, without spin–orbit coupling. The plasma frequency is Drude's, unscreened. All electrons are taken to have one mean free path λ, which isn't calculated. Correlations that make electrons heavier are left out.", "In reality an actinide's 5f bands are much changed by spin–orbit coupling and by correlation, which are left out, so these figures are only a rough guide wherever those bands reach the Fermi level.", "These are the figures of the magnetic order that is given, and can change much with that order.", "The remaining notes are on the crystal's structure and ground state.", "A partly filled 5f shell has several states in r²SCAN, and a calculation can end in one that is up to 0.1 eV per atom above the lowest, with another gap and another ranking of the magnetic orders.", "The ground state's moments on neptunium are the spins alone, without the orbital moments that spin–orbit coupling brings. The real moments on neptunium, and their order, may be quite different, or they may vanish.", "r²SCAN puts the filled 5f levels of neptunium too high and the empty ones too low, which can close a gap, and then makes its magnetic order unreliable.", "r²SCAN+rVV10 can give a metal moments that are too large, or that the real one lacks, and can choose the wrong order."], "caution": "Some of these results are doubtful; see the notes after them.", "structure": {"cell": {"a": 7.017, "b": 12.13, "c": 7.758, "beta": 107.63}, "sites": [["Tl", "2a", 0, 0, 0], ["Tl", "4g", 0, 0.3295, 0], ["In", "2d", 0, 0.5, 0.5], ["Np", "4h", 0, 0.1659, 0.5], ["S", "4i", 0.2481, 0, 0.7049], ["S", "8j", 0.2751, 0.159, 0.3027]], "relaxed_in": "r²SCAN+rVV10", "starting_structure": "a calculated one from the Alexandria database"}, "values": {"plasma_frequency_eV": 0.25, "rms_fermi_velocity_1e5_m_per_s": 1.88, "resistivity_times_mean_free_path_1e-16_ohm_m2": null, "lowest_plasma_frequency_eV": 0.11, "highest_plasma_frequency_eV": 0.3, "resistivity_times_mean_free_path_along_best_axis_1e-16_ohm_m2": null, "resistivity_times_mean_free_path_along_worst_axis_1e-16_ohm_m2": null, "spin_polarisation_of_current_percent": 100}, "ground_state": {"method": "r²SCAN+rVV10", "program": "dft", "energy_above_hull_meV_per_atom": 45, "magnetic_order": "ferromagnetic", "kind_of_order_is_decided_in_this_method": false}, "notes_on_the_results": {"notes": ["The plasma frequency is 0.30 eV at 3° from a, 0.29 along b and 0.11 at 3° from the normal to the ab plane, with a root mean square of 0.25.", "The resistivity times λ is 8700 × 10⁻¹⁶ Ω m² at 3° from the normal to the ab plane and 1300 across that direction, with a harmonic mean of 1800. A product of over 999 isn't given as a value, since it is only rough, and the k-mesh's noise can make it far too low.", "The mean plasma frequency is 0.25 eV for the majority spin and 0.00 eV for the minority spin, which add in squares. In these sums the two spins have 0.02 and 0.00 states per eV and atom. With one relaxation time, the current's spin polarisation is 100%, in favour of the majority spin.", "A plasma frequency under 0.2 eV may be mostly the k-mesh's noise.", "In this method it has few carriers, whose number rests on a slight overlap of the bands, so these figures are only rough.", "The remaining notes are on the crystal's structure and ground state.", "The magnetic order is undecided, since the lowest states are too close to rank with confidence.", "The gap depends on the order: in r²SCAN+rVV10 and on the same k-points, another state, with opposed spins and no net moment, has a gap that is 0.07 eV wider.", "The ground state's bands, in r²SCAN+rVV10, touch or overlap only slightly, and that functional can close a real gap.", "Spin–orbit coupling takes the ground state's density of states at the Fermi level from 0.03 to 0.20 per eV per atom."]}, "run_times": {"this_property": ["r²SCAN+rVV10 single point with band energies, 15 runs (12 atoms, 294 k-points, spin-polarised): from 2.8 min (bands at 320 k-points) to 6.2 min (bands at 695 k-points) on 16 vCPUs (Intel Xeon), summing to 67 min.", "BoltzTraP2, band interpolation and Boltzmann transport, 4 runs (12 atoms, 5 bands): from 2 s (77 irreducible k-points) to 8 s (1,411 irreducible k-points) on 4 vCPUs (AMD EPYC), summing to 14 s.", "BoltzTraP2, band interpolation and Boltzmann transport (12 atoms, 5 bands, 4,172 irreducible k-points): 36 s on 32 vCPUs (Intel Xeon).", "Together these used 18 vCPU-hours."]}}